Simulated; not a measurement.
{"formula": "CsMgAs", "space_group": "P4/nmm", "property": "band gap", "method": {"name": "HSE06, without phonons or spin–orbit coupling, but for the values that name the coupling", "program": "dft", "known_error": "In our tests on 150 semiconductors to which it gave 1 to 4 eV, HSE06 missed the measured gap by 0.3 eV on average, and was up to about 1 eV too narrow in ionic ones."}, "notes": ["In our tests on 16 gaps under 4 eV, HSE06 with the coupling was 0.2 eV narrower than measured on average, and it can be 1 eV narrower in an ionic crystal."], "caution": "The crystal's structure or ground state is in some doubt; see the notes after the results.", "structure": {"origin_choice": 2, "cell": {"a": 4.615, "c": 8.511}, "sites": [["Cs", "2c", 0.25, 0.25, 0.3605], ["Mg", "2a", 0.75, 0.25, 0], ["As", "2c", 0.25, 0.25, 0.8309]], "relaxed_in": "r²SCAN+rVV10", "starting_structure": "a calculated one, made by putting other elements into a structure from the Materials Project or the Crystallography Open Database and relaxing it with the learned potential PET-OMat"}, "values": {"band_gap_eV": 1.8, "gap_type": "indirect", "valence_top_at": "Z", "conduction_bottom_at": "Γ", "least_direct_gap_eV": 1.87, "least_direct_gap_at": "Γ", "band_gap_with_spin_orbit_eV": 1.7}, "ground_state": {"method": "r²SCAN+rVV10", "program": "dft", "energy_above_hull_meV_per_atom": 0, "band_gap_eV": 1.46, "magnetic_order": "none"}, "notes_on_the_results": {"notes": ["The gap with spin–orbit coupling is HSE06's, less the 0.10 eV that the coupling takes from the gap in r²SCAN on this structure.", "The remaining notes are on the crystal's structure and ground state.", "The crystal's strongest bonds, judged by their lengths, formed layers before its relaxation, and now form a three-dimensional network."]}, "run_times": {"this_property": ["HSE06 single point with band energies (6 atoms, 108 k-points, bands at 2 k-points): 9 s on 16 vCPUs (AMD EPYC 9R45).", "r²SCAN single point, 2 runs (6 atoms): 7 s (75 k-points) and 10 s (192 k-points) on 4 vCPUs (Intel Xeon).", "r²SCAN single point with band energies, 2 runs (6 atoms, 75 k-points): 6 s (bands at 12 k-points) and 10 s (bands at 59 k-points) on 4 vCPUs (Intel Xeon).", "r²SCAN+SOC single point with band energies (6 atoms, 75 k-points, with a search for the band edges over many further k-points): 8 s on 16 vCPUs (Intel Xeon).", "Together these used 6.7 vCPU-minutes.", "Of these, the runs added for a study of the band edges with spin–orbit coupling (methods run: r²SCAN, r²SCAN+SOC) used 4.3 vCPU-minutes.", "A calculation may also rest on runs that weren't added for it."]}}